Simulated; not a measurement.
{"formula": "YCuO3", "space_group": "Pnma", "property": "band gap", "method": {"name": "HSE06, without phonons or spin–orbit coupling, but for the values that name the coupling", "program": "dft", "known_error": "In our one test on a compound with trivalent Cu, Ag or Au, the mixed-valent AgO, HSE06's gap was a few tenths of an eV narrower than the measured one, though it often overstates other metals' gaps between d levels."}, "notes": ["If this gap lies between the filled and the empty d levels of Cu, HSE06 may overstate it, since in pyrite it sets such levels over 1 eV farther apart than GW does (Zhang and Jiang, 2021, Front. Chem. 9, 747972).", "HSE06's band edges were sought on its k-mesh, at points where the ground state's bands lie at or near their edges, and where its own levels pointed to a narrower gap. So a place that symmetry doesn't fix is usually taken from those bands, and is only rough.", "Coordinates of k are in the reciprocal axes of the conventional cell."], "caution": "The crystal's structure or ground state is in some doubt; see the notes after the results.", "structure": {"cell": {"a": 6.22, "b": 6.959, "c": 5.199}, "sites": [["Y", "4c", 0.1039, 0.25, 0.4757], ["Cu", "4a", 0, 0, 0], ["O", "4c", 0.4555, 0.25, 0.6192], ["O", "8d", 0.155, 0.5495, 0.7074]], "relaxed_in": "r²SCAN", "starting_structure": "a calculated one from the Materials Project"}, "values": {"band_gap_eV": 1.65, "gap_type": "indirect", "valence_top_at": "Γ", "conduction_bottom_at": "near k = (0, 0, 0.33)", "least_direct_gap_eV": 1.71, "least_direct_gap_at": "Γ", "band_gap_with_spin_orbit_eV": 1.65}, "ground_state": {"method": "r²SCAN", "program": "dft", "energy_above_hull_meV_per_atom": 31, "band_gap_eV": 0.47, "magnetic_order": "none"}, "notes_on_the_results": {"notes": ["Spin–orbit coupling doesn't change the gap in r²SCAN on this structure, and so is taken not to change HSE06's.", "In hindsight, the test on AgO probably shows no error of HSE06's.", "The remaining notes are on the crystal's structure and ground state.", "Another structure of this formula, one from Alexandria in space group Pbcm, lies 23 meV per atom below the crystal."]}, "run_times": {"this_property": ["HSE06 single point with band energies (20 atoms, 90 k-points, bands at 7 k-points): 44 s on 16 vCPUs (AMD EPYC).", "r²SCAN+SOC single point with band energies (20 atoms, 72 k-points, with a search for the band edges over many further k-points): 16 s on 16 vCPUs (AMD EPYC).", "Together these used 16 vCPU-minutes.", "Of these, the runs added for a study of the band edges with spin–orbit coupling (methods run: r²SCAN+SOC) used 4.3 vCPU-minutes.", "A calculation may also rest on runs that weren't added for it."]}}